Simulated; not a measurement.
{"formula": "Pb2VBr6", "space_group": "R-3", "property": "band gap", "method": {"name": "HSE06, without phonons or spin–orbit coupling, but for the values that name the coupling", "program": "dft", "known_error": "In our tests on 44 magnetic insulators of 3d metals, HSE06 missed the measured gap, mostly an edge of absorption, by 0.7 eV on average, and was usually too wide."}, "notes": ["Whether the gap is direct is judged in the zone of the magnetic cell, which is twice as large as the crystal's primitive cell and folds its bands.", "Excitations within a partly filled d shell can absorb light far below this gap.", "That is with the moments along c, and is only an estimate, since a magnet's band edges may be other states in the two methods.", "The remaining notes are on the crystal's structure and ground state.", "r²SCAN+U+rVV10 can choose the wrong magnetic order, or give one to a crystal that really has none."], "structure": {"cell": {"a": 7.298, "c": 18.291}, "sites": [["Pb", "6c", 0, 0, 0.2018], ["V", "3a", 0, 0, 0], ["Br", "18f", 0.0137, 0.4125, 0.7511]], "relaxed_in": "r²SCAN+U+rVV10 (U = 1 eV on V)", "starting_structure": "a calculated one from the Alexandria database"}, "values": {"band_gap_eV": 2.55, "gap_type": "indirect", "least_direct_gap_eV": 2.71, "band_gap_with_spin_orbit_eV": 2.15, "sizes_of_the_largest_moments_within_atomic_spheres_μB": {"V": 2.56}}, "ground_state": {"method": "r²SCAN+U+rVV10", "program": "dft", "energy_above_hull_meV_per_atom": 47, "band_gap_eV": 1.88, "band_gap_with_spin_orbit_eV": 1.48, "magnetic_order": "antiferromagnetic"}, "notes_on_the_results": {"notes": ["The gap with spin–orbit coupling is HSE06's, less the 0.40 eV that the coupling takes from the gap in r²SCAN+U+rVV10 on this structure.", "The remaining notes are on the crystal's structure and ground state.", "The spins lie 7.3 Å or more apart and hardly couple, so they would be paramagnetic at all but the lowest temperatures."]}, "run_times": {"this_property": ["HSE06 single point with band energies (18 atoms, 16 k-points, bands at 2 k-points, spin-polarised): 57 s on 16 vCPUs (Intel Xeon)."]}}